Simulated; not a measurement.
{"formula": "HfP", "space_group": "P6_3/mmc", "property": "Seebeck coefficient against doping and temperature", "of": {"carriers": "electrons"}, "method": {"name": "Boltzmann equation at a constant relaxation time, on r²SCAN's bands with spin–orbit coupling", "program": "The DFT code and BoltzTraP2 26.3.1", "known_error": "In our tests on six undoped semimetals at 300 K, it had the wrong sign in four, and missed the measured coefficients by 9 to 177 μV/K. In later tests with the DFT code on ScAs and WSi₂, whose bands overlap by over 1 eV, it had the right signs, and missed their small coefficients by up to 7 μV/K. Our only test on a doped crystal whose bands overlap by over 0.1 eV in r²SCAN was Cu₃SbSe₄, which is really a semiconductor, and there it missed measured coefficients by up to 340 μV/K. Our checks add no k-points between the lines that a note describes, so a value can occasionally be off by several times what they show, above all where many bands cross near an edge, as in a supercell."}, "notes": ["Each mass is that of one parabolic band with as many electrons and the same conductivity or Seebeck coefficient. Those are of the electrons alone, and count the undoped crystal's own among them.", "The values without an axis are for grains of all orientations side by side.", "While one sign of carrier conducts, the coefficient depends on how the relaxation time changes with energy, and not on its length. The second set of values has scattering in proportion to the density of states, which in doped crystals missed measurements by more, nearly always falling short, and sometimes had the wrong sign. Among undoped semimetals it had the measured sign in CoSi, NbP, NbAs, TaAs and ScAs, but on r²SCAN's bands not in Fe₂VAl.", "Doping only moves the Fermi level in the static crystal's bands, which is crude at 10²¹ per cm³. Phonon drag and polarons are left out, and whether the crystal can be so doped or so heated isn't calculated."], "caution": "Some of these results are doubtful; see the notes after them.", "structure": {"cell": {"a": 3.665, "c": 12.348}, "sites": [["Hf", "4f", "1/3", "2/3", 0.6163], ["P", "2a", 0, 0, 0], ["P", "2c", "1/3", "2/3", 0.25]], "relaxed_in": "r²SCAN", "starting_structure": "a calculated one from the Materials Project"}, "values": {"net_doping_per_cm3": [1e+18, 1e+19, 1e+20, 1e+21], "seebeck_coefficient_microvolt_per_K": {"300 K": [-15, -15, -15, -15], "600 K": [-24, -24, -25, -26], "900 K": [-26, -26, -27, -32]}, "seebeck_coefficient_with_scattering_by_density_of_states_microvolt_per_K": {"300 K": [-7, -7, -6, -9], "600 K": [-12, -12, -13, -18], "900 K": [-12, -12, -13, -19]}, "seebeck_coefficient_by_axis_microvolt_per_K": {"a": {"300 K": [-12, -12, -12, -13], "600 K": [-19, -19, -19, -23], "900 K": [-19, -20, -21, -27]}, "c": {"300 K": [-31, -31, -30, -20], "600 K": [-51, -51, -50, -40], "900 K": [-58, -58, -58, -55]}}, "conductivity_over_relaxation_time_1e18_per_ohm_m_s": {"300 K": [190, 190, 190, 220], "600 K": [190, 190, 190, 220], "900 K": [200, 200, 200, 220]}, "conductivity_over_relaxation_time_by_axis_1e18_per_ohm_m_s": {"a": {"300 K": [230, 230, 230, 260], "600 K": [240, 240, 240, 260], "900 K": [250, 250, 250, 270]}, "c": {"300 K": [100, 100, 110, 130], "600 K": [100, 100, 100, 130], "900 K": [100, 100, 110, 130]}}, "undoped_seebeck_coefficient_microvolt_per_K": {"300 K": -15, "600 K": -24, "900 K": -26}, "undoped_seebeck_coefficient_with_scattering_by_density_of_states_microvolt_per_K": {"300 K": -7, "600 K": -12, "900 K": -12}, "undoped_seebeck_coefficient_by_axis_microvolt_per_K": {"a": {"300 K": -12, "600 K": -19, "900 K": -19}, "c": {"300 K": -31, "600 K": -51, "900 K": -58}}, "undoped_conductivity_over_relaxation_time_1e18_per_ohm_m_s": {"300 K": 190, "600 K": 190, "900 K": 200}, "undoped_conductivity_over_relaxation_time_by_axis_1e18_per_ohm_m_s": {"a": {"300 K": 230, "600 K": 240, "900 K": 250}, "c": {"300 K": 100, "600 K": 100, "900 K": 100}}, "undoped_carriers_of_each_sign_per_cm3": {"300 K": 1.1e+21, "600 K": 1.2e+21, "900 K": 1.3e+21}, "fermi_level_above_the_conduction_band_bottom_eV": {"300 K": [0.33, 0.33, 0.34, 0.4], "600 K": [0.33, 0.33, 0.34, 0.4], "900 K": [0.33, 0.33, 0.33, 0.4]}, "conductivity_mass_in_electron_masses": {"300 K": [0.32, 0.32, 0.32, 0.37], "600 K": [0.34, 0.34, 0.35, 0.39], "900 K": [0.37, 0.37, 0.38, 0.41]}, "seebeck_mass_in_electron_masses": {"300 K": [1.6, 1.6, 1.6, 1.6], "600 K": [1.7, 1.7, 1.7, 1.7], "900 K": [1.7, 1.7, 1.7, 1.6]}, "highest_power_factor_over_relaxation_time_1e10_W_per_m_K2_s": {"300 K": 4.6, "600 K": 15, "900 K": 23}, "doping_at_that_power_factor_per_cm3": {"300 K": 1e+21, "600 K": 1e+21, "900 K": 1e+21}, "seebeck_coefficient_at_that_power_factor_microvolt_per_K": {"300 K": -15, "600 K": -26, "900 K": -32}, "overlap_of_these_bands_eV": 1.07}, "ground_state": {"method": "r²SCAN", "program": "dft", "energy_above_hull_meV_per_atom": 0, "magnetic_order": "none"}, "notes_on_the_results": {"notes": ["The undoped crystal's own electrons and holes change the coefficient by 10 μV/K or more up to 10²¹ per cm³ at 300 K, up to 10²¹ at 600 K and up to 10²¹ at 900 K, and the second set's often at heavier doping and lower temperature too. Those values hang on the overlap, and on giving electrons and holes the same relaxation time. r²SCAN can close a real gap.", "The bands have an overlap of 1.07 eV, against an overlap of 1.18 eV without spin–orbit coupling. A narrow gap or an overlap can change much with the method, and these results with it.", "The sums count the calculated bands' states within 1.2 eV of the band edges, with BoltzTraP2's limit on the Fermi function's argument (fd._FD_XMAX) set to 60. For the second set, our script finds the mean squared velocity at each energy in bins of 0.005 meV, on up to eight randomly shifted k-meshes.", "BoltzTraP2 interpolated the bands from 1,970 k-points that symmetry leaves distinct, and misses further points in and around the overlap by about 3 meV. The crystal's lattice planes lie up to 12.3 Å apart, so each k-point near a band edge was put on a line of 12 across the zone, at right angles to those planes. As a check, the sums were repeated with lines of half as many, and with a Fourier series that is smoother from one line to the next, and on a coarser mesh of the interpolated bands, each time with other random shifts. That changes the given tables of Seebeck coefficients and conductivities by 2% or less, with a coefficient's size taken as at least 86 μV/K and at most 500.", "If the real crystal has a gap, even HSE06 may leave it too narrow or closed, since the structure was relaxed without one, which can move the bonds that set it.", "The undoped values hang on the overlap, and the coefficient above all on the assumption that electrons and holes have the same relaxation time.", "The highest power factor is sought among the dopings of 10¹⁷ to 10²¹ per cm³ that give the coefficient the carriers' own sign, and leave the Fermi level within 0.5 eV of the overlap. At 300, 600 and 900 K it is still rising at one of those limits. At 300, 600 and 900 K its coefficient is under 100 μV/K in size, so the carriers' own conduction of heat would leave a poor thermoelectric."]}, "run_times": {"this_property": ["r²SCAN+SOC single point with band energies, 4 runs (8 atoms, 484 k-points): from 15 s (bands at 28 k-points) to 48 s (bands at 257 k-points) on 16 vCPUs (AMD EPYC), summing to 2.3 min.", "r²SCAN+SOC single point with band energies, 6 runs (8 atoms, 484 k-points): from 4.1 min (bands at 220 k-points) to 6.2 min (bands at 221 k-points) on 4 vCPUs (Intel Xeon), summing to 29 min.", "BoltzTraP2, band interpolation and Boltzmann transport, 4 runs (8 atoms, 14 bands): from 64 s to 2.7 min (both of those: 1,970 irreducible k-points) on 4 vCPUs (AMD EPYC), summing to 7.2 min.", "Together these used 3.0 vCPU-hours."]}}